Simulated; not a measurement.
{"formula": "C7H8FNO2S", "space_group": "P2_1/c", "property": "band gap", "method": {"name": "HSE06, without phonons or spin–orbit coupling, but for the values that name the coupling", "program": "dft", "known_error": "In our tests on crystals of molecules or rare-gas atoms, HSE06's gap was 2 to 4.6 eV narrower than our G₀W₀'s and 3.8 narrower than one measured band gap, though 0.3 above one edge of absorption."}, "notes": ["Coordinates of k are in the reciprocal axes of the conventional cell."], "values": {"band_gap_eV": 4.84, "gap_type": "direct", "valence_top_at": "Γ", "conduction_bottom_at": "Γ", "least_direct_gap_eV": 4.84, "band_gap_with_spin_orbit_eV": 4.84}, "structure": {"cell": {"a": 16.285, "b": 4.982, "c": 9.811, "beta": 99.96}, "sites": [["C", "4e", 0.0797, -0.0001, 0.4065], ["C", "4e", 0.2791, 0.5435, 0.8719], ["C", "4e", 0.2999, 0.6901, -0.006], ["C", "4e", 0.3283, 0.1727, 0.3456], ["C", "4e", 0.3699, 0.6203, 0.09], ["C", "4e", 0.3973, 0.2474, 0.4415], ["C", "4e", 0.4161, 0.0999, 0.5623], ["H", "4e", 0.0254, 0.1305, 0.4011], ["H", "4e", 0.0621, 0.7113, 0.9058], ["H", "4e", 0.1254, 0.0482, 0.4981], ["H", "4e", 0.1936, 0.686, 0.2683], ["H", "4e", 0.2614, 0.6419, 0.5145], ["H", "4e", 0.3118, 0.2815, 0.2492], ["H", "4e", 0.3877, 0.7325, 0.1851], ["H", "4e", 0.4361, 0.0851, 0.9226], ["O", "4e", 0.0676, 0.5314, 0.6381], ["O", "4e", 0.1479, 0.1547, 0.7613], ["N", "4e", 0.2088, 0.6147, 0.7705], ["S", "4e", 0.1229, 0.0668, 0.258], ["F", "4e", 0.4822, 0.176, 0.6576]], "relaxed_in": "r²SCAN+rVV10", "starting_structure": "a measured one from the Crystallography Open Database"}, "ground_state": {"method": "r²SCAN+rVV10", "program": "dft", "energy_above_hull_meV_per_atom": 271, "band_gap_eV": 3.99, "magnetic_order": "none"}, "notes_on_the_results": {"notes": ["The conduction bands are as low at the zone-boundary point k = (0.5, 0, 0), to within 0.01 eV.", "Spin–orbit coupling doesn't change the gap in r²SCAN on this structure, and so is taken not to change HSE06's.", "The remaining notes are on the crystal's structure and ground state.", "Its volume ends 10% smaller than in the measured structure from which it began. The calculation leaves out thermal and zero-point expansion."]}, "run_times": {"this_property": ["HSE06 single point with band energies (80 atoms, 8 k-points, bands at 5 k-points): 43 s on 32 vCPUs (Intel Xeon).", "r²SCAN single point, 2 runs (80 atoms): 14 s (12 k-points) and 37 s (48 k-points) on 16 vCPUs (Intel Xeon).", "r²SCAN single point with band energies, 2 runs (80 atoms, 12 k-points): 23 s (bands at 10 k-points) and 40 s (bands at 44 k-points) on 16 vCPUs (Intel Xeon).", "r²SCAN+SOC single point with band energies (80 atoms, 12 k-points, with a search for the band edges over many further k-points): 47 s on 16 vCPUs (Intel Xeon).", "Together these used 66 vCPU-minutes.", "Of these, the runs added for a study of the band edges with spin–orbit coupling (methods run: r²SCAN, r²SCAN+SOC) used 43 vCPU-minutes.", "A calculation may also rest on runs that weren't added for it."]}}